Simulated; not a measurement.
{"material": "amorphous SiO₂/largely crystalline HfO₂ with an oxide layer of 50% Ba and 50% La", "family": "dipole layers between amorphous silica and largely crystalline hafnia", "design": {"dopant": "Ba", "codopant": "La", "share": 50}, "added_cations_1e14_per_cm2": {"Ba": 3.63, "La": 3.63}, "method": "Learned potentials made this structure. NEP89 quenched the two films, and PET-MAD relaxed them, and then, with every mass set to 25 u, melted the middle of the stack at 5000 K, held it at 3200 K for 4.5 ps, cooled it to 1400 K in 9 ps and then to 100 K, and relaxed it. r²SCAN at 500 eV (PAW, Γ point, dipole correction) then relaxed it for up to 12 steps, towards 0.12 eV/Å. Atoms tagged 0 stayed where the potentials put them, and those tagged 2 moved as one body. The undoped stacks' and crystalline oxides' values were calculated beforehand in the DFT code, with the same PAW files. A threshold shift is the vacuum step of a blank, which is the same stack with a layer of HfO₂, less this stack's.", "check_against_measurements": "This method missed its check: for six elements, differences between mean shifts were 0.32 V off, where 0.25 was allowed and predicting no change gives 0.44. That supports a large change's direction, and not its size. The other quantities are unchecked. No measured shift was compared for Ba.", "limits": "There is no silicon channel, gate metal or fixed charge, and the layer was put at the interface by hand. The potentials have no explicit long-range electrostatics. PET-MAD's energies favour large dipoles more than r²SCAN's do, so it probably exaggerates differences between layers. The slab's free faces can set its gap. The melt's height is fixed by an assumed volume for each oxide, which the added thickness mostly repeats.", "note": "This is one small glass. Its step scatters from glass to glass by 0.6 to 1.2 V, depending on the layer, so only the mean of many is a prediction. A state's shares are as the DFT code divides it among the atoms, and another division would give other shares.", "zero_of_the_shifts": "The blank only adds HfO₂ to HfO₂, which should shift nothing, yet its vacuum step lies 0.26 ± 0.05 V from that of the stack with no layer, for an unknown cause. So the zero of these shifts is unsure by about that much, and those from the blank were mostly more negative than the measured ones.", "threshold_shift_of_all_cells_V": {"mean": -1.017, "standard_error": 0.071, "cells": 128, "mean_from_the_stack_with_no_layer": -0.752}, "r2SCAN": {"vacuum_step_hafnia_less_silica_eV": -0.751, "slab_gap_eV": 4.066, "highest_filled_state_shares": {"O": 0.95, "Si": 0.0, "Hf": 0.01, "La": 0.02, "Ba": 0.01}, "lowest_empty_state_shares": {"O": 0.43, "Si": 0.0, "Hf": 0.48, "La": 0.07, "Ba": 0.02}, "threshold_shift_V": -0.644, "largest_force_left_eV_per_angstrom": 0.087, "dopants": {"Ba": {"effective_coordination_number": 5.74, "oxygen_bond_angstrom": 2.698, "share_of_its_oxygens_on_Si": 0.26, "share_of_its_oxygens_on_Hf": 0.74}, "La": {"effective_coordination_number": 5.54, "oxygen_bond_angstrom": 2.456, "share_of_its_oxygens_on_Si": 0.14, "share_of_its_oxygens_on_Hf": 0.86}}, "Si_O_Si_bridges": 45, "oxygens_on_one_Si": 6, "O_O_bonds": 0}, "structure_from_the_learned_potentials": {"cell_angstrom": [10.5, 10.5, 30.0], "elements": "O O Si O Si O O O O O Si Si O O O O O O O Si O O Si O O O O O Si O O O O Si O Si O Si O O Si O O O Si O O O Si O Si Si Si Si Si O O O O O O O O O Si Si Si Si O Si O Si O O O Hf O O O O O O O Hf Hf O O O O O Hf Hf O O O O O O Hf Hf O O Hf O Hf O O Hf Hf O Hf Hf O O Hf O Hf O O Hf O O O O O O Hf O Hf O O Hf O O O Hf O Hf Hf O O Hf Hf O O O O La O Ba O O O La La Ba O La Ba O Ba O", "tags": "111011001000011111000100110010101011101010011011010000000011000001111111212212121112222111212211112111111221122112221222212122221122111211222112111111111111111111", "positions_angstrom": [[2.263, 3.348, 12.348], [10.109, 4.722, 9.657], [1.292, 0.669, 9.516], [2.556, 7.418, 8.947], [2.868, 1.889, 11.943], [9.057, 2.015, 13.766], [2.048, 0.667, 8.12], [3.734, 3.728, 6.187], [1.278, 9.633, 10.081], [0.396, 8.59, 7.903], [4.088, 7.032, 8.597], [5.14, 9.681, 7.068], [4.251, 5.845, 7.509], [4.623, 1.192, 14.806], [5.065, 9.715, 12.85], [0.916, 1.724, 15.732], [0.296, 7.241, 10.17], [0.492, 5.245, 11.994], [7.866, 5.01, 7.798], [4.957, 4.532, 6.871], [5.914, 10.472, 8.269], [8.261, 10.488, 9.487], [1.022, 4.642, 8.76], [4.654, 8.32, 7.807], [8.661, 2.124, 11.089], [6.408, 9.138, 10.569], [7.579, 8.41, 8.098], [7.849, 2.363, 8.537], [8.001, 1.889, 12.559], [9.134, 9.117, 6.026], [4.486, 1.932, 12.005], [1.551, 3.405, 7.848], [6.298, 6.174, 12.108], [1.189, 8.236, 9.251], [7.399, 0.37, 12.466], [10.112, 5.909, 10.815], [7.375, 8.344, 12.912], [7.139, 3.821, 8.617], [7.02, 4.588, 10.06], [9.204, 5.132, 5.655], [2.046, 4.866, 11.625], [6.347, 9.361, 5.992], [3.873, 10.435, 6.395], [2.134, 4.755, 9.956], [6.546, 9.545, 12.156], [7.524, 7.031, 5.911], [4.849, 4.253, 11.266], [2.197, 1.473, 10.567], [2.306, 0.413, 6.537], [3.384, 9.352, 14.78], [7.704, 5.474, 6.249], [7.001, 9.549, 9.093], [0.225, 5.644, 6.042], [2.143, 3.384, 6.307], [7.676, 8.526, 6.473], [5.615, 3.677, 8.088], [6.231, 4.824, 5.842], [2.024, 1.841, 5.803], [5.017, 6.544, 9.842], [10.367, 1.4, 9.298], [0.423, 7.21, 5.586], [0.58, 5.734, 7.636], [1.295, 9.807, 5.871], [1.266, 4.502, 5.478], [0.193, 8.676, 6.311], [5.8, 5.429, 10.735], [7.718, 6.734, 12.712], [8.779, 1.504, 9.604], [8.752, 6.445, 11.499], [5.224, 3.308, 12.54], [6.792, 2.951, 12.735], [4.022, 0.02, 13.884], [9.229, 6.845, 22.688], [8.52, 0.575, 16.075], [7.479, 9.598, 24.461], [5.732, 8.309, 24.082], [6.025, 9.88, 17.987], [2.233, 4.325, 22.498], [4.037, 6.074, 20.959], [3.983, 1.915, 24.52], [9.929, 2.191, 17.891], [1.564, 2.446, 19.34], [5.436, 7.126, 16.441], [9.235, 3.066, 24.086], [0.48, 0.481, 22.987], [5.737, 4.317, 22.501], [0.485, 1.915, 24.515], [4.515, 8.506, 19.829], [9.492, 8.717, 18.495], [4.097, 3.443, 20.299], [9.23, 8.31, 24.08], [9.284, 9.539, 20.377], [3.976, 9.599, 24.456], [7.48, 7.158, 24.508], [4.044, 0.292, 20.895], [2.154, 7.696, 18.799], [5.779, 5.338, 18.974], [7.219, 5.596, 20.93], [7.481, 5.726, 22.982], [5.917, 10.158, 20.007], [7.281, 8.316, 20.14], [7.914, 6.463, 17.358], [5.696, 6.94, 20.413], [10.337, 0.735, 20.53], [2.367, 8.91, 20.375], [3.978, 7.16, 24.508], [3.981, 4.355, 24.453], [1.228, 1.081, 17.666], [0.79, 7.736, 17.177], [0.476, 9.6, 24.452], [3.979, 5.728, 22.982], [6.152, 5.382, 16.992], [7.614, 0.302, 20.855], [7.485, 1.913, 24.522], [3.981, 0.481, 22.994], [0.482, 4.356, 24.449], [9.207, 5.703, 15.85], [5.735, 9.568, 22.503], [2.232, 6.848, 22.684], [5.735, 3.063, 24.088], [2.234, 1.595, 22.699], [5.641, 1.696, 19.389], [5.73, 6.842, 22.691], [0.429, 8.404, 20.752], [2.228, 9.571, 22.498], [9.233, 4.32, 22.498], [2.234, 3.067, 24.084], [5.734, 1.592, 22.706], [3.494, 1.734, 19.553], [1.196, 9.741, 16.835], [9.232, 1.596, 22.702], [7.482, 0.478, 22.995], [7.959, 3.211, 19.803], [0.015, 4.586, 20.164], [2.266, 10.399, 19.139], [2.23, 8.312, 24.077], [9.831, 7.759, 15.695], [6.104, 3.731, 20.379], [0.48, 5.73, 22.976], [7.485, 4.354, 24.456], [9.225, 9.571, 22.501], [9.922, 2.7, 19.854], [9.464, 2.48, 15.752], [0.481, 7.16, 24.503], [4.631, 3.962, 13.871], [8.092, 6.147, 14.15], [10.474, 5.94, 17.606], [3.136, 3.024, 15.321], [4.678, 4.089, 16.653], [4.183, 6.873, 13.974], [10.398, 4.231, 15.376], [2.376, 7.192, 16.183], [7.835, 4.031, 16.287], [7.901, 8.904, 16.81], [9.089, 6.224, 19.485], [2.388, 5.05, 19.215], [3.212, 1.662, 17.453], [3.812, 8.764, 17.134], [6.228, 1.795, 16.826], [2.646, 0.722, 13.106], [0.452, 9.985, 14.376], [2.95, 6.008, 12.189]]}, "structure_after_r2SCAN": {"cell_angstrom": [10.5, 10.5, 30.0], "elements": "O O Si O Si O O O O O Si Si O O O O O O O Si O O Si O O O O O Si O O O O Si O Si O Si O O Si O O O Si O O O Si O Si Si Si Si Si O O O O O O O O O Si Si Si Si O Si O Si O O O Hf O O O O O O O Hf Hf O O O O O Hf Hf O O O O O O Hf Hf O O Hf O Hf O O Hf Hf O Hf Hf O O Hf O Hf O O Hf O O O O O O Hf O Hf O O Hf O O O Hf O Hf Hf O O Hf Hf O O O O La O Ba O O O La La Ba O La Ba O Ba O", "tags": "111011001000011111000100110010101011101010011011010000000011000001111111212212121112222111212211112111111221122112221222212122221122111211222112111111111111111111", "positions_angstrom": [[2.235, 3.326, 12.335], [10.096, 4.723, 9.636], [1.256, 0.667, 9.487], [2.556, 7.418, 8.947], [2.836, 1.877, 11.884], [9.024, 1.911, 13.679], [2.048, 0.667, 8.12], [3.734, 3.728, 6.187], [1.271, 9.64, 10.07], [0.396, 8.59, 7.903], [4.088, 7.032, 8.597], [5.14, 9.681, 7.068], [4.251, 5.845, 7.509], [4.621, 1.122, 14.649], [5.022, 9.655, 12.733], [0.926, 1.498, 15.593], [0.302, 7.239, 10.175], [0.455, 5.217, 11.976], [7.866, 5.01, 7.798], [4.957, 4.532, 6.871], [5.914, 10.472, 8.269], [8.252, 10.48, 9.493], [1.022, 4.642, 8.76], [4.654, 8.32, 7.807], [8.679, 2.108, 11.056], [6.41, 9.064, 10.532], [7.579, 8.41, 8.098], [7.849, 2.363, 8.537], [7.967, 1.838, 12.491], [9.134, 9.117, 6.026], [4.449, 1.914, 11.867], [1.551, 3.405, 7.848], [6.28, 6.152, 12.064], [1.189, 8.236, 9.251], [7.351, 0.33, 12.374], [10.094, 5.903, 10.796], [7.34, 8.306, 12.91], [7.139, 3.821, 8.617], [7.031, 4.586, 10.053], [9.204, 5.132, 5.655], [2.013, 4.842, 11.619], [6.347, 9.361, 5.992], [3.873, 10.435, 6.395], [2.12, 4.732, 9.953], [6.521, 9.491, 12.108], [7.524, 7.031, 5.911], [4.828, 4.235, 11.192], [2.108, 1.523, 10.526], [2.306, 0.413, 6.537], [3.35, 9.279, 14.65], [7.704, 5.474, 6.249], [7.001, 9.549, 9.093], [0.225, 5.644, 6.042], [2.143, 3.384, 6.307], [7.676, 8.526, 6.473], [5.615, 3.677, 8.088], [6.231, 4.824, 5.842], [2.024, 1.841, 5.803], [5.024, 6.544, 9.823], [10.339, 1.376, 9.212], [0.423, 7.21, 5.586], [0.58, 5.734, 7.636], [1.295, 9.807, 5.871], [1.266, 4.502, 5.478], [0.193, 8.676, 6.311], [5.787, 5.412, 10.7], [7.688, 6.698, 12.681], [8.772, 1.493, 9.579], [8.747, 6.472, 11.478], [5.193, 3.263, 12.454], [6.759, 2.902, 12.648], [3.986, -0.051, 13.77], [9.27, 6.517, 22.449], [8.567, 0.352, 15.919], [7.52, 9.27, 24.222], [5.773, 7.981, 23.842], [6.046, 9.665, 17.763], [2.275, 3.997, 22.259], [4.076, 5.813, 20.722], [4.024, 1.587, 24.281], [9.958, 1.988, 17.75], [1.586, 2.2, 19.19], [5.514, 6.96, 16.283], [9.277, 2.738, 23.847], [0.522, 0.153, 22.748], [5.778, 3.989, 22.262], [0.526, 1.587, 24.276], [4.55, 8.249, 19.595], [9.524, 8.484, 18.248], [4.136, 3.207, 20.08], [9.271, 7.982, 23.841], [9.326, 9.279, 20.132], [4.018, 9.271, 24.217], [7.522, 6.829, 24.269], [4.081, 0.008, 20.672], [2.212, 7.449, 18.572], [5.828, 5.098, 18.752], [7.257, 5.325, 20.701], [7.522, 5.398, 22.742], [5.955, 9.902, 19.783], [7.316, 8.062, 19.897], [7.968, 6.209, 17.191], [5.734, 6.681, 20.19], [10.388, 0.46, 20.304], [2.409, 8.644, 20.155], [4.019, 6.831, 24.268], [4.022, 4.027, 24.214], [1.237, 0.845, 17.512], [0.83, 7.523, 16.973], [0.518, 9.272, 24.213], [4.021, 5.4, 22.742], [6.194, 5.182, 16.781], [7.66, 0.032, 20.62], [7.526, 1.585, 24.283], [4.023, 0.153, 22.754], [0.524, 4.028, 24.21], [9.27, 5.485, 15.7], [5.776, 9.24, 22.264], [2.273, 6.52, 22.444], [5.777, 2.735, 23.849], [2.275, 1.267, 22.46], [5.663, 1.449, 19.199], [5.772, 6.514, 22.452], [0.455, 8.116, 20.497], [2.27, 9.243, 22.259], [9.275, 3.992, 22.259], [2.275, 2.739, 23.845], [5.775, 1.264, 22.467], [3.517, 1.491, 19.374], [1.221, 9.515, 16.666], [9.273, 1.268, 22.463], [7.524, 0.15, 22.756], [8.013, 2.965, 19.585], [0.081, 4.38, 20.013], [2.323, 10.141, 18.928], [2.271, 7.983, 23.838], [9.893, 7.523, 15.484], [6.137, 3.477, 20.143], [0.521, 5.402, 22.737], [7.527, 4.026, 24.217], [9.266, 9.243, 22.262], [9.968, 2.478, 19.72], [9.484, 2.284, 15.649], [0.523, 6.832, 24.264], [4.585, 3.91, 13.775], [8.027, 6.038, 14.09], [10.536, 5.709, 17.414], [3.062, 2.937, 15.233], [4.671, 3.919, 16.537], [4.201, 6.8, 13.903], [10.465, 4.006, 15.236], [2.417, 7.011, 15.955], [7.878, 3.8, 16.108], [7.898, 8.657, 16.574], [9.142, 6.008, 19.312], [2.438, 4.804, 18.969], [3.213, 1.454, 17.286], [3.828, 8.596, 17.008], [6.235, 1.587, 16.648], [2.63, 0.671, 12.998], [0.486, 9.769, 14.219], [2.903, 6.009, 12.134]]}, "run_times": ["melt and quench of 2 cells with the learned potential PET-MAD, 64 runs (162 atoms): 1,986 to 5,332 s each on 4 vCPUs (AMD EPYC, Intel Xeon).", "r²SCAN relaxation, 128 runs (162 atoms): 138 to 1,000 s each on 16 vCPUs (AMD EPYC, Intel Xeon).", "HSE06 single point, 4 runs (162 atoms): 457 to 751 s each on 16 vCPUs (AMD EPYC)."]}